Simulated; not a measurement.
{"formula": "TlMoH2Br8", "space_group": "P-1", "property": "relaxed structure and formation energy", "method": {"name": "r²SCAN+U+rVV10 (U = 2.7 eV on Mo)", "program": "our DFT code", "known_error": "On molecular and organic crystals with hydrogen in our tests, none with a Hubbard U, it put 14 formation energies 0.1 eV per atom below their measured enthalpies, and made volumes 5% too small, on average. Its competing phases and elements may have used any of our builds. Put on one zero, their energies agreed within 0.13 meV per atom in nine of ten, but about one magnetic run in fifty ended in another state."}, "notes": ["The values with spin–orbit coupling rest on a further run, with no atom moved and the spins started along c. All the others leave it out. In our tests on six compounds, our DFT code and VASP differed by 0.01 eV per atom on average in the coupling's effect on the formation energy.", "The hull is built from a list of measured and predicted phases of these elements, in the same method. Most of those were relaxed by a learned potential and then loosely by DFT, which in a few left the potential's cell as it was.", "The energies of the metals with a U, and of O₂, F₂ and Cl₂, each have a shift that is fitted to measured formation enthalpies.", "A label such as Br1 counts that element's sites, in the structure's order.", "Through its 6 Br, Tl shares edges with 2 Mo. Through its 6 Br, Mo shares edges with 2 Tl.", "Our list of phases has no other structure of this formula, so none was compared.", "r²SCAN+U+rVV10 can choose the wrong magnetic order, or give one to a crystal that really has none."], "caution": "Some of these results are doubtful; see the notes after them.", "structure": {"cell": {"a": 6.711, "b": 7.32, "c": 7.425, "alpha": 67.75, "beta": 88.38, "gamma": 87.37}, "sites": [["Tl", "1a", 0, 0, 0], ["Mo", "1g", 0, 0.5, 0.5], ["H", "2i", 0.2936, 0.317, 0.127], ["Br", "2i", 0.1658, 0.1543, 0.6052], ["Br", "2i", 0.1796, 0.5969, 0.1633], ["Br", "2i", 0.2885, 0.6152, 0.6277], ["Br", "2i", 0.3803, 0.1235, 0.1501]], "relaxed_in": "r²SCAN+U+rVV10 (U = 2.7 eV on Mo)", "before_relaxation": {"source": "a calculated one from the Alexandria database", "space_group": "P-1", "cell": {"a": 7.194, "b": 7.704, "c": 8.179, "alpha": 69.15, "beta": 85.98, "gamma": 84.88}, "sites": [["Tl", "1a", 0, 0, 0], ["Mo", "1g", 0, 0.5, 0.5], ["H", "2i", 0.2912, 0.3027, 0.1612], ["Br", "2i", 0.1526, 0.1735, 0.5968], ["Br", "2i", 0.1606, 0.5697, 0.1937], ["Br", "2i", 0.2709, 0.6082, 0.5965], ["Br", "2i", 0.3813, 0.1296, 0.1468]]}}, "values": {"formation_energy_eV_per_atom": -0.486, "energy_above_hull_meV_per_atom": 92, "band_gap_eV": 0.16, "gap_is_direct": false, "least_direct_gap_eV": 0.73, "density_g_per_cm3": 4.64, "volume_Å3_per_atom": 28.1, "magnetic_order": "ferromagnetic", "kind_of_order_is_decided_in_this_method": false, "net_moment_μB_per_formula_unit": 1.0, "formation_energy_with_spin_orbit_eV_per_atom": -0.474, "band_gap_with_spin_orbit_eV": 0.12, "dimensions_of_bonding": 1, "is_polar": false, "nearest_neighbours_Å": {"H–Br": 1.46, "Mo–Br": 2.49, "Tl–Br": 2.92}, "neighbours": {"Tl": "6 Br (2 at 2.92, 2 at 2.95 and 2 at 3.12 Å) [TlBr₆ octahedron, angles 77 to 103°]", "Mo": "6 Br (2 at 2.49, 2 at 2.56 and 2 at 2.60 Å) [MoBr₆ octahedron]", "H": "1 Br at 1.46 Å, facing 1 Br at 2.26 Å (Br–H···Br 167°)", "Br1": "1 Mo at 2.56 Å and 1 Tl at 2.92 Å (Mo–Br–Tl 97°)", "Br2": "1 H at 2.26 Å (bonded to another atom), 1 Mo at 2.60 Å and 1 Tl at 2.95 Å (Mo–Br–Tl 95°)", "Br3": "1 Mo at 2.49 Å", "Br4": "1 H at 1.46 Å and 1 Tl at 3.12 Å"}, "lowest_mixture_of_other_formulas": [{"formula": "HBr", "space_group": "Cmc2_1", "share_of_atoms": 0.333, "formation_energy_eV_per_atom": -0.264, "structure_is_from": "the Materials Project"}, {"formula": "MoBr3", "space_group": "R-3", "share_of_atoms": 0.333, "formation_energy_eV_per_atom": -0.895, "structure_is_by_analogy": true}, {"formula": "TlBr3", "space_group": "C2/m", "share_of_atoms": 0.333, "formation_energy_eV_per_atom": -0.577, "structure_is_by_analogy": true}], "energy_above_that_mixture_meV_per_atom": 92}, "notes_on_the_results": {"notes": ["DFT reaches this structure both by itself and after a learned potential has taken the relaxation's first steps. No distortion of lower symmetry was looked for, except any that an order of spins or orbitals brings, so the crystal may be unstable against one.", "The strongest bonds, judged by their lengths, form chains, and the shortest contact between those is H–Br at 2.26 Å. Between atoms other than H it is Br–Br at 3.66 Å.", "The formation energy is relative to hcp Tl, Mo's fitted energy, H₂ molecules and solid Br₂.", "The magnetic order is undecided, since the lowest states are too close to rank with confidence.", "The gap depends on the order: in r²SCAN+U+rVV10 and on the same k-points, another state, with opposed spins and no net moment, has a gap that is 0.06 eV wider.", "Occupations of the d shells' natural orbitals, out of 1 for each spin, with U = 2.7 eV on Mo: Mo, majority 0.99, 0.93, 0.51, 0.44, 0.43 and minority 0.42, 0.37, 0.20, 0.16, 0.15.", "The electrons with a U may settle in several states, and this is the lowest that a search found in this cell.", "The band gap runs from the top of the valence bands at the zone-boundary point k = (0, 0, 0.5) in the minority spin to the bottom of the conduction bands at the zone-boundary point k = (0, 0, 0.5) in the other. The least direct gap within one spin lies at a point near k = (0.48, 0.11, 0.27). Here k is in the reciprocal axes of the conventional cell.", "Spin–orbit coupling changes the gap by at most a third, and on average narrows the direct gaps by under a third of the least one, so the bands are taken not to be inverted by it.", "The gap in r²SCAN+U+rVV10 may be too narrow, but a U on Mo or W can also open a gap in a crystal that is really a metal."]}, "run_times": {"relaxation_and_ground_state": ["The learned potential PET-MAD, first guess at the structure, which DFT may not use (12 atoms): 14 s on 4 vCPUs (AMD EPYC).", "Our DFT code, r²SCAN+U+rVV10 single point, 38 runs (spin-polarised): from 6 s (12 atoms, 24 k-points) to 58 s (24 atoms, 30 k-points, light settings) on 16 vCPUs, summing to 8.8 min.", "Our DFT code, r²SCAN+U+rVV10 single point (12 atoms, 36 k-points, light settings): 18 s on 4 vCPUs (Intel Xeon).", "Our DFT code, r²SCAN+U+rVV10 search for the lowest filling of the orbitals, 3 runs (12 atoms, 8 k-points, spin-polarised, light settings): 78 s to 16 min each on 4 vCPUs (Intel Xeon), summing to 26 min.", "Our DFT code, r²SCAN+U+rVV10 relaxation, 7 runs (spin-polarised): from 11 s (12 atoms, 60 k-points, 2 steps) to 61 s (12 atoms, 120 k-points, 12 steps) on 16 vCPUs, summing to 3.3 min.", "Our DFT code, r²SCAN+U+rVV10 single point with band energies, 3 runs (12 atoms, spin-polarised): from 12 s (36 k-points, bands at 18 k-points) to 20 s (144 k-points, bands at 247 k-points) on 16 vCPUs, summing to 46 s.", "Our DFT code, r²SCAN+U+rVV10+SOC single point with band energies, 2 runs (12 atoms, 36 k-points): 37 s (with a search for the band edges over many further k-points) and 41 s (bands at 18 k-points) on 16 vCPUs (Intel Xeon).", "Together these used 5.5 vCPU-hours."]}}